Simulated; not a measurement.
{"formula": "Ca2Zr7O16", "space_group": "R-3", "property": "thermal expansion", "method": {"name": "the quasi-harmonic approximation to first order (Grüneisen's relation), by finite displacements in r²SCAN", "program": "The DFT code for the forces and stresses, with our own scripts for the phonons and their sums", "known_error": "In our test of r²SCAN on 31 insulators without moments, mostly simple and all bonded in three dimensions, the mean coefficient near 300 K was typically 9% from the measured one, and nine in ten were within 20%, while the seven whose axes were compared, all uniaxial, were typically 1 × 10⁻⁶/K off along an axis and 4 at worst, which a crystal that expands more may exceed."}, "notes": ["The phonons are frozen waves at one special wavevector, in a supercell of 50 atoms, with the crystal pulled and pushed by up to 0.8%.", "The modes and the stiffness are kept as at 0 K, so above 300 K a real crystal's coefficient usually rises further than these do.", "The full quasi-harmonic approximation, which lets the crystal soften as it swells and here, as a simplification, takes each frequency as a straight line in the strain, tends to overshoot in insulators.", "The listed modes are at the volume of 0 K, and their Grüneisen parameters are for pressure from all sides. A single mode's is less sure than a group's, above all at a low frequency.", "Left out are defects, melting and other changes of phase, and any anharmonicity beyond the modes' shift with strain.", "A mean coefficient is over the directions, and at one temperature unless a range is named. The bulk moduli are Reuss's bound. Those at 0 and 300 K are the static lattice's at those temperatures' volumes, so they have only the softening that comes from swelling. The modes are grouped by frequency, and their Grüneisen parameters are weighted by heat capacity. Those, the thermal pressures and any compliances are at the volume of 0 K with zero-point motion, and the mean coefficient is the thermal pressure over three times the modulus there.", "Wavevectors q are in the reciprocal axes of the conventional cell.", "The remaining notes are on the crystal's structure and ground state.", "The gap in r²SCAN is typically 20 to 30% too narrow, by our tests."], "values": {"mean_linear_expansion_at_300_K_1e-6_per_K": 8.1, "expansion_by_axis_at_300_K_1e-6_per_K": {"a": 8.0, "b": 8.0, "c": 8.4}, "thermal_pressure_by_axis_at_300_K_MPa_per_K": {"a": 4.4, "b": 4.4, "c": 4.4}, "compliances_at_0_K_per_TPa": {"S11 + S12": 3.11, "S13": -1.26, "S33": 4.37}, "mean_linear_expansion_by_temperature_1e-6_per_K": {"100 K": 3.6, "200 K": 6.7, "300 K": 8.1, "400 K": 8.8, "500 K": 9.2, "700 K": 9.6, "1000 K": 9.8, "1300 K": 9.9}, "mean_linear_expansion_from_300_to_1000_K_1e-6_per_K": 9.4, "fully_quasi_harmonic_expansion_at_300_K_1e-6_per_K": 8.4, "mean_gruneisen_parameter_at_300_K": 1.71, "mean_frequency_by_third_of_the_modes_cm-1": {"lowest": 164, "middle": 322, "highest": 572}, "gruneisen_parameter_by_third_of_the_modes": {"lowest": 2.2, "middle": 1.4, "highest": 1.3}, "part_of_mean_expansion_by_third_of_the_modes_1e-6_per_K": {"lowest": 4.2, "middle": 2.4, "highest": 1.5}, "thermal_pressure_at_300_K_MPa_per_K": 4.4, "zero_point_swelling_percent_of_volume": 0.68, "volume_at_300_K_Å3_per_atom": 12.55, "density_at_300_K_g_per_cm3": 5.16, "static_bulk_modulus_GPa": 185, "bulk_modulus_at_0_K_GPa": 180, "bulk_modulus_at_300_K_GPa": 177, "heat_capacity_at_constant_pressure_at_300_K_J_per_K_mol_atoms": 19.6, "specific_heat_at_300_K_J_per_g_K": 0.502, "calculated_wavevectors": [{"at": "q = (0, 1/2, 1)", "modes_as_cm-1_and_gruneisen_parameter": [[104, 1.6], [110, 2.2], [119, 1.5], [119, 1.5], [130, 3.1], [130, 2.7], [136, 1.5], [140, 2.3], [141, 1.9], [148, 2.0], [154, 3.5], [157, 2.0], [159, 1.4], [164, 1.6], [166, 3.2], [170, 2.44], [185, 3.29], [190, 1.69], [199, 2.4], [206, 2.43], [207, 1.59], [209, 2.2], [215, 2.78], [220, 1.7], [224, 2.12], [230, 1.24], [245, 1.3], [249, 1.35], [259, 1.88], [265, 1.49], [270, 1.65], [280, 1.64], [292, 1.23], [299, 1.36], [308, 1.64], [308, 1.43], [316, 1.52], [325, 1.58], [327, 1.59], [331, 1.29], [334, 1.52], [345, 1.29], [355, 1.3], [362, 1.39], [375, 1.63], [375, 1.3], [389, 1.52], [395, 1.29], [409, 1.24], [412, 1.39], [428, 0.96], [436, 1.06], [450, 1.78], [455, 1.06], [467, 1.29], [482, 1.23], [494, 1.31], [510, 1.16], [520, 1.42], [525, 1.44], [545, 1.53], [548, 1.59], [558, 1.55], [561, 1.44], [562, 1.42], [588, 1.33], [596, 1.38], [600, 1.32], [666, 0.98], [692, 1.17], [704, 1.14], [706, 1.17], [720, 1.14], [724, 1.17], [768, 1.15]]}]}, "structure": {"cell": {"a": 6.368, "c": 26.512}, "sites": [["Ca", "6c", 0, 0, 0.3331], ["Zr", "3a", 0, 0, 0], ["Zr", "18f", 0.001, 0.3734, 0.8862], ["O", "6c", 0, 0, 0.2386], ["O", "6c", 0, 0, 0.425], ["O", "18f", 0.0086, 0.2903, 0.9599], ["O", "18f", 0.0142, 0.2906, 0.1361]], "relaxed_in": "r²SCAN", "starting_structure": "a guess, made by putting other elements into another crystal's structure, and relaxing or resizing it with learned potentials"}, "ground_state": {"method": "r²SCAN", "program": "dft", "energy_above_hull_meV_per_atom": 0, "magnetic_order": "none"}, "notes_on_the_results": {"notes": ["As a check, another set that samples the zone more coarsely (one special wavevector, in a supercell of 50 atoms) gives a mean coefficient of 8.0 × 10⁻⁶/K and a mean Grüneisen parameter of 1.68, both at 300 K. Along an axis the two sets' coefficients differ by up to 0.3 × 10⁻⁶/K. Both sets were chosen by the learned potentials PET-OMAD and PET-MAD, which give 8.9 and 8.2 × 10⁻⁶/K for the mean coefficient at 300 K, on structures that the potentials relaxed and DFT didn't.", "In the coarser set of wavevectors, the Grüneisen parameters of the groups of modes differ by up to 0.07, and their mean frequencies by up to 4%.", "No mode at these wavevectors has a negative Grüneisen parameter.", "In DFT the crystal has no imaginary mode at the wavevectors that were calculated for these numbers, near the volume that zero-point motion gives it. It is stable throughout the zone in the learned potentials PET-OMAD, PET-MAD and PET-OMat, on structures that the potentials relaxed and DFT didn't.", "A separate calculation of its harmonic spectrum, by frozen waves, found no imaginary mode at its own wavevectors."]}, "run_times": {"this_property": ["The learned potential PET-OMAD, relaxation, and quasi-harmonic phonons in supercells (25-atom unit cell): 6.4 min on 4 vCPUs (AMD EPYC).", "The learned potential PET-MAD, relaxation, and quasi-harmonic phonons in supercells (25-atom unit cell): 11 min on 4 vCPUs (AMD EPYC).", "The learned potential PET-OMat, relaxation, and quasi-harmonic phonons in supercells (25-atom unit cell): 3.7 min on 4 vCPUs (Intel Xeon).", "r²SCAN single point, 34 runs (25 atoms, 81 k-points): 12 to 46 s each on 4 vCPUs, summing to 13 min.", "r²SCAN single point, 208 runs (50 atoms): from 11 s (16 k-points) to 27 s (18 k-points) on 16 vCPUs, summing to 62 min.", "Together these used 19 vCPU-hours."]}}